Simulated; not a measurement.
{"formula": "RbKBa2Br6", "space_group": "R3", "property": "effective masses", "method": {"name": "r²SCAN+rVV10 without spin–orbit coupling or phonons, as the bare bands' conductivity masses, averaged over each edge's carriers at 300 K", "program": "The DFT code and BoltzTraP2 26.3.1", "known_error": "We have no test on bands as narrow as its holes', whose masses depend strongly on the functional, and whose real carriers often hop as small polarons, while in our tests the electrons' masses of 12 semiconductors were 8% off HSE06's."}, "notes": ["A carrier's mass is the harmonic mean over directions.", "The distance to the next band is the least at one k-point, among the states within 0.1 eV of the edge.", "A density-of-states mass gives the effective density of states at 300 K, and can lie under the conductivity mass where a band isn't parabolic.", "The remaining notes are on the crystal's structure and ground state.", "The gap of a halide in r²SCAN+rVV10 is typically 25 to 35% too narrow, by our tests."], "caution": "Some of these results are doubtful; see the notes after them.", "structure": {"cell": {"a": 8.363, "c": 21.027}, "sites": [["Rb", "3a", 0, 0, 0], ["K", "3a", 0, 0, 0.494], ["Ba", "3a", 0, 0, 0.2811], ["Ba", "3a", 0, 0, 0.7842], ["Br", "9b", 0.0129, 0.3018, 0.8831], ["Br", "9b", 0.0339, 0.638, 0.0505]], "relaxed_in": "r²SCAN+rVV10", "starting_structure": "a calculated one from the Alexandria database"}, "values": {"electron_mass_mₑ": 0.43, "electron_masses_by_direction_mₑ": {"in the ab plane": 0.42, "along c": 0.43}, "electron_density_of_states_mass_mₑ": 0.42, "effective_density_of_conduction_states_at_300_K_per_cm3": 6.8e+18, "conduction_bottom_at": "Γ", "distance_to_the_next_conduction_band_eV": 0.99, "hole_mass_mₑ": 12, "hole_masses_by_direction_mₑ": {"in the ab plane": 16, "along c": 8.3}, "hole_density_of_states_mass_mₑ": 9.4, "effective_density_of_valence_states_at_300_K_per_cm3": 7.2e+20, "valence_top_at": "Γ", "distance_to_the_next_valence_band_eV": 0.01}, "ground_state": {"method": "r²SCAN+rVV10", "program": "dft", "energy_above_hull_meV_per_atom": 87, "magnetic_order": "none"}, "notes_on_the_results": {"notes": ["A check of the slopes at some points suggests that the interpolation makes the holes about 12% too heavy."]}, "run_times": {"this_property": ["r²SCAN+rVV10 single point with band energies, 2 runs (10 atoms, 3×3×3 k-mesh): 21 s (bands at 23 k-points) and 25 s (bands at 28 k-points) on 4 vCPUs (Intel Xeon).", "r²SCAN+rVV10 single point with band energies, 4 runs (10 atoms, 3×3×3 k-mesh): from 10 s (bands at 107 k-points) to 28 s (bands at 320 k-points) on 16 vCPUs (Intel Xeon), summing to 76 s.", "BoltzTraP2, band interpolation and Boltzmann transport (10 atoms, 10 bands, 274 irreducible k-points): 11 s on 4 vCPUs (AMD EPYC).", "Together these used 24 vCPU-minutes."]}}